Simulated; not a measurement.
{"formula": "ZrCrGa5", "space_group": "P4/mmm", "property": "relaxed structure and formation energy", "method": {"name": "r²SCAN", "program": "dft", "known_error": "On magnetic metals in our tests, it missed measured formation enthalpies by 0.08 eV per atom and volumes by 2% on average. Its competing phases and elements may have used any of our builds. Put on one zero, their energies agreed within 0.13 meV per atom in nine of ten, but about one magnetic run in fifty ended in another state."}, "notes": ["A learned potential took the relaxation's first steps, and DFT finished it. No distortion of lower symmetry was looked for, except any that an order of spins or orbitals brings, so the crystal may be unstable against one.", "The hull is built from a list of measured and predicted phases of these elements, in the same method. Most of those were relaxed by a learned potential and then loosely by DFT, which in a few left the potential's cell as it was.", "In our tests the cohesive energies of 22 transition metals missed by 0.4 eV per atom on average, and a compound carries its elements' errors in proportion.", "The states at the Fermi level are averaged over about 0.1 eV.", "A label such as Ga1 counts that element's sites, in the structure's order.", "Our list of phases has no other structure of this formula, so none was compared.", "r²SCAN puts the magnetic metals Cr, Fe and Co too low in energy beside many of their compounds, so one that has been made can seem unstable, most of all where that element is among its competing phases. In our tests, the formation energies of CoSb, Co₂P, Zr₂Co, HfCo₂, FeGe, FeSi and Cr₃Si lay about 0.1 to 0.2 eV per atom above measured ones, but those of Pt's alloys with Cr or Fe (CrPt₃, FePt, FePt₃ and Fe₃Pt) lay about as far below.", "r²SCAN can give a metal moments that are too large, or that the real one lacks, and can choose the wrong order."], "caution": "Some of these results are doubtful; see the notes after them.", "structure": {"cell": {"a": 4.066, "c": 7.14}, "sites": [["Zr", "1a", 0, 0, 0], ["Cr", "1b", 0, 0, 0.5], ["Ga", "1c", 0.5, 0.5, 0], ["Ga", "4i", 0, 0.5, 0.2921]], "relaxed_in": "r²SCAN", "before_relaxation": {"source": "a calculated one from the Alexandria database", "space_group": "P4/mmm", "cell": {"a": 4.116, "c": 7.073}, "sites": [["Zr", "1a", 0, 0, 0], ["Cr", "1b", 0, 0, 0.5], ["Ga", "1c", 0.5, 0.5, 0], ["Ga", "4i", 0, 0.5, 0.2972]]}}, "values": {"formation_energy_eV_per_atom": -0.295, "energy_above_hull_meV_per_atom": 52, "cohesive_energy_eV_per_atom": 3.63, "band_gap_eV": 0.0, "states_at_fermi_level_per_eV_per_atom": 0.31, "unenhanced_sommerfeld_coefficient_mJ_per_K2_per_mol_of_atoms": 0.74, "density_g_per_cm3": 6.92, "volume_Å3_per_atom": 16.86, "magnetic_order": "antiferromagnetic", "kind_of_order_is_decided_in_this_method": false, "net_moment_μB_per_formula_unit": 0.0, "dimensions_of_bonding": 3, "is_polar": false, "nearest_neighbours_Å": {"Cr–Ga": 2.52, "Zr–Ga": 2.88}, "neighbours": {"Zr": "12 Ga (4 at 2.88 and 8 at 2.91 Å) [cuboctahedron]", "Cr": "8 Ga at 2.52 Å [cube]", "Ga1": "4 Zr at 2.88 Å and 8 Ga at 2.91 Å [cuboctahedron]", "Ga2": "2 Cr at 2.52 Å (108° apart), 7 Ga (4 at 2.88, 2 at 2.91 and 1 at 2.97 Å) and 2 Zr at 2.91 Å"}, "shortest_distances_of_other_pairs_Å": {"Zr–Cr": 3.57}, "lowest_mixture_of_other_formulas": [{"formula": "ZrGa3", "space_group": "I4/mmm", "share_of_atoms": 0.571, "formation_energy_eV_per_atom": -0.521, "structure_is_from": "the Materials Project"}, {"formula": "CrGa4", "space_group": "Im-3m", "share_of_atoms": 0.238, "formation_energy_eV_per_atom": -0.105, "structure_is_from": "the Materials Project"}, {"formula": "CrGa", "space_group": "P4/mmm", "share_of_atoms": 0.191, "formation_energy_eV_per_atom": -0.126, "structure_is_by_analogy": true}], "energy_above_that_mixture_meV_per_atom": 52}, "notes_on_the_results": {"notes": ["The formation energy is relative to ω-Zr (lower in r²SCAN than its usual form), antiferromagnetic bcc Cr and α-Ga.", "The magnetic order is undecided, since the lowest states are too close to rank with confidence."]}, "run_times": {"relaxation_and_ground_state": ["The learned potential PET-OMat, first guess at the structure, which DFT may not use (7 atoms): 9 s on 4 vCPUs (AMD EPYC).", "r²SCAN single point, 10 runs: from 6 s (7 atoms, 72 k-points, spin-polarised) to 52 s (14 atoms, 196 k-points, spin-polarised, light settings) on 4 vCPUs (Intel Xeon), summing to 3.8 min.", "r²SCAN single point, 8 runs (spin-polarised): from 6 s (14 atoms, 192 k-points, light settings) to 33 s (28 atoms, 196 k-points) on 16 vCPUs, summing to 2.2 min.", "r²SCAN relaxation, 8 runs (spin-polarised): from 8 s (7 atoms, 384 k-points, 6 steps) to 87 s (14 atoms, 168 k-points, 7 steps) on 16 vCPUs, summing to 5.9 min.", "r²SCAN single point (14 atoms, 200 k-points, spin-polarised, light settings): 59 s on 4 vCPUs (Intel Xeon).", "r²SCAN single point with band energies (28 atoms, 196 k-points, bands at 70 k-points, spin-polarised): 41 s on 16 vCPUs (AMD EPYC).", "Together these used 2.7 vCPU-hours."]}}